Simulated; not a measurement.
{"material": "amorphous SiO₂/largely crystalline HfO₂ with an oxide layer of 75% B and 25% Ce", "family": "dipole layers between amorphous silica and largely crystalline hafnia", "design": {"dopant": "B", "codopant": "Ce", "share": 25}, "added_cations_1e14_per_cm2": {"B": 5.44, "Ce": 1.81}, "method": "Learned potentials made this structure. NEP89 quenched the two films, and PET-MAD relaxed them, and then, with every mass set to 25 u, melted the middle of the stack at 5000 K, held it at 3200 K for 4.5 ps, cooled it to 1400 K in 9 ps and then to 100 K, and relaxed it. r²SCAN at 500 eV (PAW, Γ point, dipole correction) then relaxed it for up to 12 steps, towards 0.12 eV/Å. Atoms tagged 0 stayed where the potentials put them, and those tagged 2 moved as one body. The undoped stacks' and crystalline oxides' values were calculated beforehand in the DFT code, with the same PAW files. A threshold shift is the vacuum step of a blank, which is the same stack with a layer of HfO₂, less this stack's.", "check_against_measurements": "This method missed its check: for six elements, differences between mean shifts were 0.32 V off, where 0.25 was allowed and predicting no change gives 0.44. That supports a large change's direction, and not its size. The other quantities are unchecked. No measured shift was compared for B. No measured shift was compared for Ce.", "limits": "There is no silicon channel, gate metal or fixed charge, and the layer was put at the interface by hand. The potentials have no explicit long-range electrostatics. PET-MAD's energies favour large dipoles more than r²SCAN's do, so it probably exaggerates differences between layers. The slab's free faces can set its gap. The melt's height is fixed by an assumed volume for each oxide, which the added thickness mostly repeats.", "note": "This is one small glass. Its step scatters from glass to glass by 0.6 to 1.2 V, depending on the layer, so only the mean of many is a prediction. A state's shares are as the DFT code divides it among the atoms, and another division would give other shares.", "zero_of_the_shifts": "The blank only adds HfO₂ to HfO₂, which should shift nothing, yet its vacuum step lies 0.26 ± 0.05 V from that of the stack with no layer, for an unknown cause. So the zero of these shifts is unsure by about that much, and those from the blank were mostly more negative than the measured ones.", "threshold_shift_of_all_cells_V": {"mean": -0.508, "standard_error": 0.073, "cells": 122, "mean_from_the_stack_with_no_layer": -0.241}, "r2SCAN": {"vacuum_step_hafnia_less_silica_eV": 0.037, "slab_gap_eV": 1.037, "highest_filled_state_shares": {"O": 0.95, "Si": 0.0, "Hf": 0.05, "B": 0.0, "Ce": 0.0}, "lowest_empty_state_shares": {"O": 0.02, "Si": 0.0, "Hf": 0.0, "B": 0.0, "Ce": 0.97}, "threshold_shift_V": -1.607, "largest_force_left_eV_per_angstrom": 1.12, "dopants": {"B": {"effective_coordination_number": 3.04, "oxygen_bond_angstrom": 1.384, "share_of_its_oxygens_on_Si": 0.2, "share_of_its_oxygens_on_Hf": 0.47}, "Ce": {"effective_coordination_number": 4.7, "oxygen_bond_angstrom": 2.236, "share_of_its_oxygens_on_Si": 0.44, "share_of_its_oxygens_on_Hf": 0.44}}, "Si_O_Si_bridges": 42, "oxygens_on_one_Si": 11, "O_O_bonds": 0}, "structure_from_the_learned_potentials": {"cell_angstrom": [10.5, 10.5, 29.0], "elements": "O Si Si O O Si Si O O Si O O O O O O Si Si O O O O O Si O O O O O Si O O Si Si Si O O O O O Si O Si O O Si O Si O O O O O O Si Si Si O Si O Si O O O O O Si Si Si O O O O O O O Hf O O Hf Hf O Hf O Hf O O Hf O O O Hf O O Hf O Hf O O Hf O O O O Hf O O O Hf Hf O O O Hf O Hf O Hf O O O Hf O Hf O Hf O O O Hf O O Hf O O Hf O Hf O O O Hf O O B B O O O O Ce O O Ce B O O B O O B O O B O", "tags": "011101101001001000001100111100000101100011010011010001100011010011011000122121121211212112122221111211222212211222212111211221121211122122112122111111111111111111111", "positions_angstrom": [[3.617, 1.126, 7.468], [9.454, 2.706, 11.266], [7.358, 0.705, 11.595], [7.564, 0.642, 9.973], [2.63, 7.328, 5.642], [7.728, 6.081, 12.508], [10.315, 4.603, 13.335], [6.095, 4.151, 5.879], [8.067, 9.904, 12.273], [1.507, 3.139, 6.264], [9.418, 0.23, 6.095], [1.985, 8.682, 9.924], [2.141, 4.634, 6.025], [0.182, 6.115, 6.087], [5.992, 3.115, 10.339], [10.441, 2.784, 5.932], [6.279, 2.517, 6.069], [1.749, 6.162, 6.418], [7.219, 9.412, 6.947], [8.988, 1.961, 8.018], [2.258, 10.263, 11.997], [8.124, 2.136, 11.977], [2.459, 2.173, 5.368], [8.832, 9.543, 7.048], [6.653, 4.979, 12.115], [4.276, 9.471, 10.362], [5.883, 0.772, 12.175], [1.435, 8.935, 14.318], [9.32, 8.074, 6.652], [2.61, 7.685, 8.737], [4.846, 8.746, 6.408], [6.202, 2.205, 7.668], [6.778, 5.261, 6.869], [7.72, 8.967, 13.575], [9.443, 6.507, 7.023], [10.01, 1.524, 10.305], [5.012, 3.123, 12.952], [1.699, 2.822, 7.859], [9.465, 6.393, 8.655], [7.808, 2.2, 5.617], [2.205, 10.186, 13.641], [8.425, 6.513, 11.029], [3.26, 8.761, 6.185], [9.204, 4.044, 10.202], [5.09, 1.649, 5.352], [9.194, 1.832, 6.394], [2.768, 1.152, 9.771], [2.762, 10.1, 10.469], [9.324, 9.931, 8.547], [8.848, 5.29, 13.331], [3.969, 6.852, 9.051], [2.619, 8.9, 7.663], [6.53, 4.688, 8.369], [1.494, 1.034, 14.199], [5.493, 3.949, 11.679], [3.077, 2.262, 8.495], [6.088, 8.315, 7.314], [6.265, 6.781, 6.824], [9.041, 5.581, 9.945], [10.42, 3.263, 12.386], [3.602, 1.123, 5.837], [4.225, 4.851, 11.236], [8.343, 5.433, 6.524], [1.749, 6.509, 8.025], [7.202, 7.465, 13.094], [6.444, 9.61, 14.384], [5.746, 3.326, 8.746], [8.979, 0.862, 9.214], [4.84, 7.993, 9.999], [5.972, 8.356, 8.947], [3.092, 10.142, 5.335], [4.138, 3.494, 8.595], [0.881, 3.88, 17.635], [0.306, 7.926, 21.642], [0.354, 9.678, 23.597], [6.958, 9.8, 20.033], [1.72, 9.676, 22.122], [3.88, 7.177, 14.046], [2.839, 2.677, 16.252], [6.969, 2.669, 22.14], [7.247, 7.872, 19.476], [5.558, 0.924, 21.652], [5.684, 4.353, 19.416], [1.733, 2.783, 19.951], [9.561, 4.42, 23.232], [3.202, 6.05, 16.067], [8.413, 9.674, 23.662], [0.017, 4.293, 19.487], [0.951, 8.791, 17.513], [8.08, 4.419, 21.854], [9.134, 7.801, 18.965], [6.969, 6.17, 22.14], [3.156, 9.674, 23.656], [8.415, 6.173, 23.662], [1.72, 2.675, 22.119], [1.419, 9.704, 19.988], [0.031, 8.638, 15.707], [2.446, 5.386, 13.885], [3.783, 10.166, 14.164], [6.972, 9.671, 22.136], [7.641, 5.427, 15.909], [4.751, 2.578, 18.653], [5.599, 2.669, 23.612], [5.553, 4.419, 21.654], [1.719, 6.176, 22.122], [2.835, 7.926, 21.838], [4.265, 0.029, 19.12], [8.083, 7.921, 21.848], [9.559, 7.922, 23.232], [4.174, 6.753, 17.709], [3.758, 4.963, 18.854], [5.555, 7.915, 21.653], [8.414, 2.669, 23.665], [9.561, 0.923, 23.231], [5.6, 6.168, 23.613], [2.778, 9.662, 18.186], [0.303, 4.425, 21.64], [0.347, 1.083, 19.556], [0.141, 4.148, 14.827], [9.44, 10.499, 18.691], [0.356, 2.675, 23.598], [4.872, 8.481, 15.048], [2.857, 7.746, 18.846], [4.302, 4.423, 23.234], [5.598, 9.672, 23.603], [0.558, 7.883, 19.345], [7.723, 0.995, 17.39], [2.837, 0.924, 21.836], [3.836, 8.844, 16.656], [4.302, 7.922, 23.234], [1.077, 6.069, 19.958], [6.802, 6.002, 20.073], [5.903, 0.961, 19.496], [2.833, 4.428, 21.838], [0.355, 6.173, 23.598], [2.852, 3.165, 18.209], [0.308, 0.929, 21.64], [4.303, 0.922, 23.232], [6.78, 2.743, 20.048], [9.123, 5.103, 18.404], [8.086, 0.922, 21.845], [9.468, 4.98, 16.488], [3.156, 2.675, 23.649], [3.156, 6.176, 23.653], [8.99, 0.338, 17.47], [3.19, 6.198, 14.73], [8.976, 8.756, 14.485], [5.03, 7.103, 11.32], [5.916, 5.236, 17.558], [9.753, 0.134, 16.337], [0.852, 2.124, 15.897], [10.273, 6.73, 16.056], [5.769, 7.856, 18.286], [5.306, 1.406, 14.13], [1.988, 5.884, 12.697], [9.604, 2.57, 19.718], [6.752, 2.08, 15.504], [7.804, 2.023, 16.384], [2.733, 6.549, 11.763], [1.706, 1.072, 17.96], [6.498, 5.842, 16.448], [5.786, 6.91, 15.936], [0.665, 5.677, 12.435], [4.008, 6.164, 11.48], [8.909, 2.815, 16.352]]}, "structure_after_r2SCAN": {"cell_angstrom": [10.5, 10.5, 29.0], "elements": "O Si Si O O Si Si O O Si O O O O O O Si Si O O O O O Si O O O O O Si O O Si Si Si O O O O O Si O Si O O Si O Si O O O O O O Si Si Si O Si O Si O O O O O Si Si Si O O O O O O O Hf O O Hf Hf O Hf O Hf O O Hf O O O Hf O O Hf O Hf O O Hf O O O O Hf O O O Hf Hf O O O Hf O Hf O Hf O O O Hf O Hf O Hf O O O Hf O O Hf O O Hf O Hf O O O Hf O O B B O O O O Ce O O Ce B O O B O O B O O B O", "tags": "011101101001001000001100111100000101100011010011010001100011010011011000122121121211212112122221111211222212211222212111211221121211122122112122111111111111111111111", "positions_angstrom": [[3.617, 1.126, 7.468], [9.757, 2.676, 11.186], [7.645, 0.75, 11.723], [7.687, 0.694, 10.084], [2.63, 7.328, 5.642], [8.141, 6.033, 12.524], [10.723, 4.484, 13.174], [6.095, 4.151, 5.879], [8.437, 9.938, 12.308], [1.507, 3.139, 6.264], [9.418, 0.23, 6.095], [1.924, 8.687, 9.882], [2.141, 4.634, 6.025], [0.182, 6.115, 6.087], [6.011, 3.192, 10.354], [10.441, 2.784, 5.932], [6.279, 2.517, 6.069], [1.749, 6.162, 6.418], [7.219, 9.412, 6.947], [8.988, 1.961, 8.018], [2.314, 10.27, 11.905], [8.478, 2.161, 12.017], [2.459, 2.173, 5.368], [8.832, 9.543, 7.048], [7.017, 5.057, 11.958], [4.24, 9.468, 10.237], [6.214, 0.84, 12.385], [1.922, 8.915, 14.211], [9.32, 8.074, 6.652], [2.61, 7.685, 8.737], [4.846, 8.746, 6.408], [6.202, 2.205, 7.668], [6.778, 5.261, 6.869], [8.217, 8.973, 13.614], [9.443, 6.507, 7.023], [10.19, 1.474, 10.196], [5.448, 3.234, 13.048], [1.699, 2.822, 7.859], [9.465, 6.393, 8.655], [7.808, 2.2, 5.617], [2.751, 10.068, 13.456], [8.905, 6.548, 11.129], [3.26, 8.761, 6.185], [9.435, 4.032, 10.182], [5.09, 1.649, 5.352], [9.194, 1.832, 6.394], [2.744, 1.158, 9.735], [2.749, 10.09, 10.37], [9.324, 9.931, 8.547], [9.203, 5.055, 13.242], [3.969, 6.852, 9.051], [2.619, 8.9, 7.663], [6.53, 4.688, 8.369], [2.529, 1.031, 14.162], [5.723, 4.095, 11.719], [3.077, 2.262, 8.495], [6.088, 8.315, 7.314], [6.265, 6.781, 6.824], [9.295, 5.58, 9.986], [10.877, 3.187, 12.185], [3.602, 1.123, 5.837], [4.485, 5.082, 11.505], [8.343, 5.433, 6.524], [1.749, 6.509, 8.025], [7.698, 7.436, 13.177], [6.944, 9.532, 14.456], [5.746, 3.326, 8.746], [9.035, 0.864, 9.216], [4.863, 7.977, 10.013], [5.972, 8.356, 8.947], [3.092, 10.142, 5.335], [4.138, 3.494, 8.595], [1.711, 3.731, 17.327], [1.192, 7.872, 21.375], [1.241, 9.623, 23.33], [7.788, 9.728, 19.761], [2.607, 9.621, 21.855], [4.681, 6.628, 13.624], [3.863, 2.615, 15.993], [7.856, 2.614, 21.874], [8.033, 7.803, 19.197], [6.444, 0.869, 21.385], [6.551, 4.296, 19.2], [2.617, 2.706, 19.671], [10.447, 4.365, 22.966], [3.884, 6.019, 15.809], [9.299, 9.619, 23.395], [0.918, 4.245, 19.238], [1.7, 8.798, 17.291], [8.967, 4.364, 21.587], [9.944, 7.805, 18.678], [7.856, 6.115, 21.873], [4.042, 9.619, 23.39], [9.301, 6.119, 23.395], [2.606, 2.62, 21.852], [2.284, 9.672, 19.713], [0.622, 8.547, 15.625], [2.718, 5.445, 13.82], [4.342, 9.765, 13.644], [7.859, 9.616, 21.869], [8.405, 5.67, 15.712], [5.613, 2.534, 18.447], [6.486, 2.615, 23.346], [6.44, 4.364, 21.387], [2.605, 6.121, 21.855], [3.722, 7.872, 21.571], [5.156, -0.014, 18.705], [8.97, 7.866, 21.582], [10.446, 7.867, 22.965], [4.933, 6.651, 17.469], [4.564, 4.886, 18.59], [6.441, 7.86, 21.387], [9.3, 2.614, 23.399], [10.448, 0.868, 22.964], [6.486, 6.113, 23.346], [3.604, 9.615, 17.888], [1.19, 4.37, 21.374], [1.206, 1.029, 19.317], [0.662, 3.991, 14.629], [10.202, 10.543, 18.485], [1.243, 2.62, 23.331], [5.421, 8.298, 14.653], [3.634, 7.706, 18.556], [5.189, 4.368, 22.968], [6.485, 9.617, 23.336], [1.378, 7.843, 19.12], [8.387, 0.974, 17.25], [3.724, 0.869, 21.569], [4.523, 8.807, 16.282], [5.189, 7.868, 22.968], [1.932, 6.024, 19.68], [7.688, 5.929, 19.801], [6.803, 0.9, 19.193], [3.72, 4.373, 21.571], [1.242, 6.119, 23.332], [3.76, 3.068, 17.95], [1.195, 0.874, 21.373], [5.19, 0.867, 22.966], [7.663, 2.698, 19.766], [10.004, 5.079, 18.198], [8.972, 0.867, 21.579], [10.116, 4.929, 16.285], [4.043, 2.62, 23.382], [4.043, 6.122, 23.387], [9.714, 0.433, 17.303], [3.769, 5.978, 14.486], [9.499, 8.825, 14.505], [5.304, 7.337, 11.394], [6.712, 5.152, 17.307], [10.492, 0.344, 16.16], [1.562, 2.085, 15.752], [10.994, 6.642, 15.799], [6.518, 7.756, 18.046], [5.462, 1.54, 14.276], [2.248, 6.03, 12.66], [10.5, 2.537, 19.46], [7.116, 2.068, 15.527], [8.276, 2.057, 16.26], [2.991, 6.833, 11.883], [2.532, 1.032, 17.653], [7.198, 5.857, 16.227], [6.348, 6.8, 15.705], [0.972, 5.675, 12.344], [4.38, 6.43, 12.013], [9.314, 2.91, 16.191]]}, "run_times": ["melt and quench of 2 cells with the learned potential PET-MAD, 64 runs (165 atoms): 2,127 to 4,550 s each on 4 vCPUs (AMD EPYC, Intel Xeon).", "r²SCAN relaxation, 126 runs (165 atoms): 375 to 9,217 s each on 16 vCPUs (AMD EPYC, Intel Xeon).", "HSE06 single point, 3 runs (165 atoms): 893 to 955 s each on 16 vCPUs (Intel Xeon).", "r²SCAN relaxation, with no result as it passed its time limit: 21,604 s on 16 vCPUs (Intel Xeon)."]}